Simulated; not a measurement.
{"formula": "FeRuIr3", "space_group": "C2/m", "property": "electric field gradients and quadrupole couplings", "method": {"name": "r²SCAN", "program": "dft", "known_error": "These runs use the DFT code's usual PAW data, as the ground state did."}, "notes": ["The gradients are for atoms at rest. Vzz is the tensor's principal value of largest size. A coupling is the size of eQVzz/h, for the isotope's tabulated quadrupole moment Q (Stone, IAEA, INDC(NDS)-0833, 2021). A site's number counts its element's sites in the structure's order.", "Spin–orbit coupling is left out, which can move the gradients at and beside Ir. In our tests it moved some heavy elements' by next to nothing, and Bi's in Bi₂Se₃ by over half.", "The gradients are those of the magnetic state, whose order, uneven filling of the orbitals or slight distortion can give a site a gradient or an asymmetry that the structure's symmetry forbids. Where it makes a site's atoms differ, the largest is given. An NQR line leaves out the hyperfine field of that order, which would split it.", "The remaining notes are on the crystal's structure and ground state.", "r²SCAN puts the magnetic metals Cr, Fe and Co too low in energy beside many of their compounds, so one that has been made can seem unstable, most of all where that element is among its competing phases.", "r²SCAN can give a metal moments that are too large, or that the real one lacks, and can choose the wrong order."], "caution": "Some of these results are doubtful; see the notes after them.", "values": {"sites": {"Fe": {"Vzz_1e21_V_per_m2": -1.61, "asymmetry": 0.77}, "Ru": {"Vzz_1e21_V_per_m2": 1.02, "asymmetry": 0.01, "isotope": "101Ru", "quadrupole_coupling_size_MHz": 11.4, "highest_NQR_line_MHz": 3.42}, "Ir1": {"Vzz_1e21_V_per_m2": 3.7, "asymmetry": 0.51, "Vzz_axis": "at 35° to its shortest bond (to Ru)", "isotope": "191Ir", "quadrupole_coupling_size_MHz": 73.0, "highest_NQR_line_MHz": 38.0}, "Ir2": {"Vzz_1e21_V_per_m2": -3.93, "asymmetry": 0.14, "Vzz_axis": "towards a neighbouring Fe", "isotope": "191Ir", "quadrupole_coupling_size_MHz": 77.5, "highest_NQR_line_MHz": 38.9}, "Ir3": {"Vzz_1e21_V_per_m2": -3.5, "asymmetry": 0.37, "Vzz_axis": "along b (towards a neighbouring Ir)", "isotope": "191Ir", "quadrupole_coupling_size_MHz": 69.2, "highest_NQR_line_MHz": 35.3}}}, "structure": {"cell": {"a": 9.799, "b": 2.716, "c": 10.299, "beta": 93.23}, "sites": [["Fe", "4i", 0.1355, 0, 0.4848], ["Ru", "4i", 0.3333, 0, 0.0829], ["Ir", "4i", 0.0675, 0, 0.1167], ["Ir", "4i", 0.2654, 0, 0.7128], ["Ir", "4i", 0.4667, 0, 0.3245]], "relaxed_in": "r²SCAN", "starting_structure": "a calculated one from the Alexandria database"}, "ground_state": {"method": "r²SCAN", "program": "dft", "energy_above_hull_meV_per_atom": 60, "magnetic_order": "antiferromagnetic"}, "notes_on_the_results": {"notes": ["By Löwdin's projections in the DFT code, Ir1's d orbitals hold 7.83 electrons, and dxy + dx²−y² − (dxz + dyz)/2 − dz² is 0.00, with z along the axis of Vzz; Ir2's d orbitals hold 7.91 electrons, and dxy + dx²−y² − (dxz + dyz)/2 − dz² is −0.11, with z along the axis of Vzz; Ir3's d orbitals hold 7.96 electrons, and dxy + dx²−y² − (dxz + dyz)/2 − dz² is +0.02, with z along the axis of Vzz. These counts move charge from anions to cations, so they compare only between sites with like neighbours, and to about 0.03 electron. A positive imbalance makes Vzz more positive, but uneven p orbitals, which aren't counted, often outweigh it.", "The gradient at Ir1, Ir2 and Ir3 is less sure than the known error says.", "At Fe and Ru, a coarser mesh of k-points may change the gradient by up to a quarter, or by 0.04 × 10²¹ V/m² where it is small.", "The remaining notes are on the crystal's structure and ground state.", "Against the structure on which the magnetic orders were first compared, the lowest one's relaxation shifts atoms by up to 0.07 Å."]}, "run_times": {"this_property": ["r²SCAN single point with electric field gradients (20 atoms, 700 k-points, spin-polarised): 7.9 min on 16 vCPUs (Intel Xeon).", "r²SCAN single point with electric field gradients on a coarser k-mesh as a check (20 atoms, 336 k-points, spin-polarised): 62 s on 16 vCPUs (Intel Xeon).", "r²SCAN single point (20 atoms, 336 k-points, spin-polarised): 81 s on 16 vCPUs (AMD EPYC).", "Together these used 2.7 vCPU-hours."]}}